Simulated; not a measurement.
{"formula": "BaCaSbI", "space_group": "R-3m", "property": "refractive index and optical absorption", "method": {"name": "r²SCAN+rVV10 by independent particles, moved to HSE06's gap, without excitons, local fields, phonons or spin–orbit coupling", "program": "dft", "known_error": "In our tests on 54 crystals with direct gaps over 1.2 eV, it missed the refractive index measured below the gap by 3% on average, while Abbe numbers were about a quarter too high, and absorption near the edge was often only half the measured."}, "notes": ["Local fields would lower the index and the absorption most for light polarised perpendicular to its layers. In our tests on four layered semiconductors, that index less the one within the layers was 0.2 to 0.6 too high, so a large birefringence may be half the real one, and a small one many times too small or of the wrong sign. If p, d or f levels of Sb and I form a band edge, spin–orbit coupling mixes them, which can brighten a weak or forbidden transition, though not one that parity forbids, and can shrink the spread between polarisations.", "The onsets share the error of HSE06's gap. In our tests on 150 semiconductors to which it gave 1 to 4 eV, HSE06 missed the measured gap by 0.3 eV on average, and was up to about 1 eV too narrow in ionic ones.", "Coordinates of k are in the reciprocal axes of the conventional cell.", "The remaining notes are on the crystal's structure and ground state.", "The gap in r²SCAN+rVV10 is typically 20 to 30% too narrow, by our tests.", "With spin–orbit coupling a gap in r²SCAN+rVV10 is usually too narrow, so it needn't be nearer the real one than the gap without."], "caution": "Some of these results are doubtful; see the notes after them.", "structure": {"cell": {"a": 5.21, "c": 43.237}, "sites": [["Ba", "6c", 0, 0, 0.0962], ["Ca", "6c", 0, 0, 0.3068], ["Sb", "6c", 0, 0, 0.381], ["I", "6c", 0, 0, 0.1994]], "relaxed_in": "r²SCAN+rVV10", "starting_structure": "a calculated one from the Alexandria database"}, "values": {"refractive_index_at_long_wavelengths": 2.34, "electronic_permittivity": 5.49, "refractive_index_at_589_nm": 2.62, "refractive_index_at_589_nm_by_polarisation": {"across c": 2.66, "along c": 2.56}, "birefringence_at_long_wavelengths": 0.035, "birefringence_at_589_nm": 0.1, "abbe_number": null, "onset_of_direct_absorption_at_1_per_μm_eV": 2.58, "onset_above_band_gap_eV": 0.13, "onset_of_direct_absorption_at_10_per_μm_eV": 2.76, "direct_absorption_at_589_nm_per_μm": 0, "efficiency_of_an_ideal_solar_cell_0.5_μm_thick_by_direct_absorption_percent": 10.6}, "ground_state": {"method": "r²SCAN+rVV10", "program": "dft", "energy_above_hull_meV_per_atom": 41, "magnetic_order": "none"}, "notes_on_the_results": {"notes": ["Every transition is moved up by 0.35 eV, which makes the least direct gap 2.53 eV, as in HSE06. The band gap in HSE06 is 2.44 eV, and without phonons nothing is absorbed between the two.", "The transition across r²SCAN+rVV10's least direct gap, at the zone-boundary point k = (0, 0.5, 1), is forbidden or nearly so: its Kane energy 2|p|²/m is under 0.01 eV. The first transition at that point whose mean Kane energy is 1 eV or more lies 0.06 eV higher.", "Some polarisation reaches 1 per μm at 2.57 eV, and at 2.83 eV all of them do, a spread of 0.26 eV. By axis, it is first reached at 2.57 eV across c and 2.83 eV along c.", "Up to 10 eV, the mean ε₂, smoothed by 0.1 eV, has peaks of 9.5 at 3.8 eV, 7.2 at 4.6 eV, 6.8 at 5.5 eV and 5.3 at 6.3 eV.", "The mean index rises by 0.4286 from 656 to 486 nm, for an Abbe number of 3.8, which doesn't count, since the crystal absorbs at or near those wavelengths.", "Sunlight (AM1.5G) offers 6.9 mA/cm² above the band gap of 2.44 eV, of which a film 500 nm thick on a mirror, with no reflection at its front, absorbs 5.4 by direct transitions. With only the radiative loss of a perfect absorber with that gap, a film's efficiency would be 10.6%.", "Spin–orbit coupling, which is left out, narrows the least direct gap by 0.14 eV, and may move the onsets by as much."]}, "run_times": {"this_property": ["HSE06 single point with band energies (8 atoms, 49 k-points, bands at 3 k-points): 42 s on 16 vCPUs (Intel Xeon).", "r²SCAN+rVV10 single point with independent-particle optics (8 atoms, 64 k-points, 129 bands, k·p interpolation between the k-points): 87 s on 4 vCPUs (Intel Xeon).", "r²SCAN+rVV10 single point with independent-particle optics (8 atoms, 64 k-points, 1 k-point for the optics, 39 empty bands): 51 s on 4 vCPUs (Intel Xeon).", "Together these used 20 vCPU-minutes."]}}